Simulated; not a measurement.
{"material": "amorphous SiO₂/largely crystalline HfO₂ with an oxide layer of 75% Dy and 25% Tl", "family": "dipole layers between amorphous silica and largely crystalline hafnia", "design": {"dopant": "Tl", "codopant": "Dy", "share": 75}, "added_cations_1e14_per_cm2": {"Dy": 5.44, "Tl": 1.81}, "method": "Learned potentials made this structure. NEP89 quenched the two films, and PET-MAD relaxed them, and then, with every mass set to 25 u, melted the middle of the stack at 5000 K, held it at 3200 K for 4.5 ps, cooled it to 1400 K in 9 ps and then to 100 K, and relaxed it. r²SCAN in our DFT code at 500 eV (PAW, Γ point, dipole correction) then relaxed it for up to 12 steps, towards 0.12 eV/Å. Atoms tagged 0 stayed where the potentials put them, and those tagged 2 moved as one body. The undoped stacks' and crystalline oxides' values were calculated beforehand in our DFT code, with the same PAW files. A threshold shift is the vacuum step of a blank, which is the same stack with a layer of HfO₂, less this stack's. The learned potential is poor for open 4f shells, so it melted Y in place of Dy, and only the DFT relaxation tells the two apart. There Dy is trivalent, with its 4f electrons held in the core, so their levels are left out of the gap.", "check_against_measurements": "This method missed its check: for six elements, differences between mean shifts were 0.32 V off, where 0.25 was allowed and predicting no change gives 0.44. That supports a large change's direction, and not its size. The other quantities are unchecked. Measured with Dy alone, in other stacks: about −0.25 V from a 1 nm cap, of which an unknown share reached the interface (Van Elshocht et al., Journal of Vacuum Science and Technology B 27, 209, 2009). No measured shift was compared for Tl.", "limits": "There is no silicon channel, gate metal or fixed charge, and the layer was put at the interface by hand. The potentials have no explicit long-range electrostatics. PET-MAD's energies favour large dipoles more than r²SCAN's do, so it probably exaggerates differences between layers. The slab's free faces can set its gap. The melt's height is fixed by an assumed volume for each oxide, which the added thickness mostly repeats.", "note": "This is one small glass. Its step scatters from glass to glass by 0.6 to 1.2 V, depending on the layer, so only the mean of many is a prediction. A state's shares are as our DFT code divides it among the atoms, and another division would give other shares.", "caution": "Some of these results are doubtful; see the notes after them.", "zero_of_the_shifts": "The blank only adds HfO₂ to HfO₂, which should shift nothing, yet its vacuum step lies 0.26 ± 0.05 V from that of the stack with no layer, for an unknown cause. So the zero of these shifts is unsure by about that much, and those from the blank were mostly more negative than the measured ones.", "threshold_shift_of_all_cells_V": {"mean": -0.504, "standard_error": 0.078, "cells": 124, "mean_from_the_stack_with_no_layer": -0.222}, "r2SCAN": {"vacuum_step_hafnia_less_silica_eV": -1.533, "slab_gap_eV": 3.861, "highest_filled_state_shares": {"O": 0.64, "Si": 0.02, "Hf": 0.02, "Dy": 0.01, "Tl": 0.32}, "lowest_empty_state_shares": {"O": 0.48, "Si": 0.01, "Hf": 0.22, "Dy": 0.26, "Tl": 0.02}, "threshold_shift_V": 0.388, "largest_force_left_eV_per_angstrom": 0.085, "dopants": {"Dy": {"effective_coordination_number": 5.0, "oxygen_bond_angstrom": 2.236, "share_of_its_oxygens_on_Si": 0.56, "share_of_its_oxygens_on_Hf": 0.56}, "Tl": {"effective_coordination_number": 4.48, "oxygen_bond_angstrom": 2.718, "share_of_its_oxygens_on_Si": 0.44, "share_of_its_oxygens_on_Hf": 0.78}}, "Si_O_Si_bridges": 41, "oxygens_on_one_Si": 14, "O_O_bonds": 0}, "structure_from_the_learned_potentials": {"cell_angstrom": [10.5, 10.5, 29.0], "elements": "O O O O O O O O O Si O O Si Si O Si Si Si O O O O O O O Si O O O O O Si O O O O O O O O O O Si Si Si O Si O O O Si O O O Si Si O O Si Si Si O Si O Si Si O O Si O Si Si O Hf O O Hf Hf Hf O O Hf Hf O O O O Hf O O O O Hf Hf Hf Hf Hf O O O O Hf Hf O O O Hf O Hf O O O Hf Hf O O Hf O O Hf O Hf O O O Hf Hf O O O O O O Hf O O O O O O O O O O Dy Dy Dy Dy O O O O O Dy O O Tl Tl Dy O O O", "tags": "011011101101010001010010001001110010000111001101111111010001000001001111211122121221111211221111112221122222122211212222221212211111221222121111111111111111111111", "positions_angstrom": [[2.528, 2.356, 7.683], [2.699, 8.38, 10.725], [9.561, 0.111, 10.439], [9.384, 2.866, 5.41], [1.89, 3.421, 12.424], [9.996, 4.111, 11.713], [5.831, 3.929, 14.637], [5.701, 1.542, 8.068], [5.462, 1.731, 10.606], [1.589, 7.409, 9.871], [9.777, 0.232, 5.68], [1.814, 6.046, 10.618], [1.121, 2.605, 8.457], [8.032, 0.77, 10.317], [4.651, 5.591, 5.14], [5.046, 5.304, 8.294], [5.757, 1.38, 6.455], [10.474, 9.721, 9.422], [10.267, 6.33, 7.495], [7.735, 1.042, 11.86], [6.161, 8.542, 7.798], [0.676, 4.146, 8.3], [4.489, 7.504, 18.076], [8.3, 8.687, 6.128], [2.06, 7.514, 8.281], [2.782, 2.344, 6.064], [7.519, 8.785, 12.805], [6.246, 7.569, 5.355], [6.214, 5.723, 7.263], [0.162, 8.207, 10.003], [1.569, 10.226, 9.292], [8.661, 4.931, 11.201], [2.756, 3.814, 5.376], [6.211, 10.37, 5.981], [7.768, 2.156, 9.494], [10.495, 1.789, 7.615], [9.468, 9.701, 8.134], [2.093, 6.323, 5.971], [4.251, 1.66, 5.842], [4.443, 9.653, 9.387], [1.011, 2.416, 10.091], [6.32, 7.976, 10.508], [6.706, 8.83, 6.301], [8.045, 3.649, 5.996], [2.991, 9.874, 10.085], [5.198, 0.303, 12.984], [3.29, 5.213, 5.959], [1.152, 6.975, 15.656], [0.047, 1.61, 12.518], [4.641, 6.249, 9.497], [3.194, 3.499, 13.352], [5.678, 3.954, 9.055], [7.094, 10.178, 9.604], [8.226, 6.435, 11.772], [1.117, 7.121, 7.01], [4.523, 1.195, 11.826], [1.428, 1.684, 5.415], [7.371, 4.934, 5.168], [9.78, 4.975, 8.262], [0.566, 2.859, 11.65], [6.162, 5.963, 5.657], [6.855, 2.518, 6.02], [9.676, 9.382, 6.563], [8.59, 4.231, 7.436], [10.389, 1.69, 5.984], [5.985, 9.053, 9.324], [3.717, 4.89, 7.489], [0.492, 8.458, 6.318], [7.021, 7.509, 11.935], [9.06, 5.283, 9.662], [6.15, 2.451, 9.307], [0.402, 8.405, 15.564], [3.561, 9.215, 23.86], [7.504, 4.135, 18.473], [9.212, 3.175, 18.95], [3.994, 4.913, 16.449], [1.812, 2.814, 23.43], [1.813, 8.063, 23.427], [2.845, 7.68, 16.851], [7.064, 6.774, 23.796], [1.926, 3.588, 19.229], [3.561, 5.399, 22.329], [5.312, 8.062, 23.428], [0.107, 0.551, 20.108], [3.671, 5.075, 13.318], [5.778, 0.863, 17.479], [6.841, 2.672, 19.706], [0.066, 0.149, 22.329], [7.146, 2.976, 16.87], [1.573, 9.333, 16.317], [0.06, 3.965, 23.853], [5.311, 9.529, 22.04], [8.691, 1.466, 19.734], [3.476, 4.639, 18.479], [5.507, 6.752, 19.6], [0.383, 9.739, 18.191], [4.999, 5.765, 14.856], [7.051, 0.228, 20.186], [0.063, 6.775, 23.796], [3.564, 1.525, 23.802], [1.813, 4.278, 22.038], [7.59, 0.931, 16.522], [1.945, 1.697, 19.645], [8.814, 9.533, 22.036], [1.814, 1.552, 21.848], [8.816, 6.804, 21.842], [8.812, 2.812, 23.423], [0.063, 9.216, 23.854], [8.825, 6.832, 19.754], [7.059, 3.963, 23.849], [5.309, 1.55, 21.842], [7.063, 1.523, 23.793], [5.41, 1.283, 19.447], [1.561, 6.998, 19.77], [5.312, 6.801, 21.844], [6.582, 6.839, 15.349], [5.31, 2.813, 23.423], [8.812, 4.282, 22.035], [8.818, 1.553, 21.84], [0.062, 5.398, 22.328], [1.815, 6.8, 21.844], [7.062, 0.147, 22.327], [9.76, 8.523, 16.78], [3.562, 3.966, 23.855], [10.278, 8.242, 19.566], [7.061, 5.398, 22.327], [3.562, 0.148, 22.333], [2.075, 8.619, 18.675], [7.237, 5.545, 20.262], [4.18, 2.702, 18.419], [3.515, 5.883, 20.163], [3.589, 0.588, 20.153], [1.815, 9.527, 22.036], [8.814, 8.065, 23.424], [8.043, 1.349, 14.597], [3.562, 6.774, 23.799], [0.063, 1.524, 23.799], [5.31, 4.28, 22.033], [7.143, 7.887, 19.096], [7.063, 9.214, 23.853], [7.003, 9.614, 15.84], [0.042, 5.729, 20.201], [3.183, 0.511, 11.221], [2.01, 6.087, 18.003], [7.615, 7.8, 16.903], [5.749, 8.934, 14.205], [4.86, 2.795, 16.276], [9.196, 10.499, 13.115], [4.369, 2.678, 12.528], [4.02, 7.683, 15.189], [8.968, 0.431, 17.914], [7.404, 4.038, 11.644], [5.636, 7.006, 12.766], [6.824, 2.648, 13.097], [5.553, 5.042, 18.559], [3.106, 2.776, 14.799], [1.001, 1.556, 15.322], [0.21, 4.781, 16.721], [3.841, 6.352, 11.4], [10.369, 9.051, 14.226], [8.588, 5.883, 17.947], [1.459, 0.912, 17.934]]}, "structure_after_r2SCAN": {"cell_angstrom": [10.5, 10.5, 29.0], "elements": "O O O O O O O O O Si O O Si Si O Si Si Si O O O O O O O Si O O O O O Si O O O O O O O O O O Si Si Si O Si O O O Si O O O Si Si O O Si Si Si O Si O Si Si O O Si O Si Si O Hf O O Hf Hf Hf O O Hf Hf O O O O Hf O O O O Hf Hf Hf Hf Hf O O O O Hf Hf O O O Hf O Hf O O O Hf Hf O O Hf O O Hf O Hf O O O Hf Hf O O O O O O Hf O O O O O O O O O O Dy Dy Dy Dy O O O O O Dy O O Tl Tl Dy O O O", "tags": "011011101101010001010010001001110010000111001101111111010001000001001111211122121221111211221111112221122222122211212222221212211111221222121111111111111111111111", "positions_angstrom": [[2.528, 2.356, 7.683], [2.71, 8.476, 10.698], [9.62, 0.201, 10.39], [9.384, 2.866, 5.41], [1.918, 3.608, 12.428], [10.033, 4.212, 11.672], [5.978, 4.175, 14.457], [5.701, 1.542, 8.068], [5.53, 1.813, 10.589], [1.606, 7.461, 9.872], [9.777, 0.232, 5.68], [1.884, 6.128, 10.649], [1.121, 2.605, 8.457], [8.085, 0.826, 10.248], [4.651, 5.591, 5.14], [5.046, 5.304, 8.294], [5.757, 1.38, 6.455], [10.504, 9.76, 9.398], [10.267, 6.33, 7.495], [7.79, 1.154, 11.775], [6.161, 8.542, 7.798], [0.676, 4.146, 8.3], [4.863, 8.063, 17.798], [8.3, 8.687, 6.128], [2.06, 7.514, 8.281], [2.782, 2.344, 6.064], [7.655, 8.936, 12.683], [6.246, 7.569, 5.355], [6.214, 5.723, 7.263], [0.185, 8.261, 10.004], [1.598, 10.28, 9.237], [8.718, 5.048, 11.165], [2.756, 3.814, 5.376], [6.211, 10.37, 5.981], [7.812, 2.198, 9.403], [10.495, 1.789, 7.615], [9.468, 9.701, 8.134], [2.093, 6.323, 5.971], [4.251, 1.66, 5.842], [4.483, 9.706, 9.389], [1.078, 2.472, 10.094], [6.373, 8.019, 10.472], [6.706, 8.83, 6.301], [8.045, 3.649, 5.996], [3.016, 9.954, 10.049], [5.258, 0.515, 12.949], [3.29, 5.213, 5.959], [1.522, 7.466, 15.488], [0.141, 1.746, 12.482], [4.672, 6.293, 9.468], [3.277, 3.729, 13.275], [5.685, 3.97, 9.029], [7.139, 10.222, 9.569], [8.35, 6.547, 11.769], [1.117, 7.121, 7.01], [4.533, 1.336, 11.773], [1.428, 1.684, 5.415], [7.371, 4.934, 5.168], [9.78, 4.975, 8.262], [0.635, 2.996, 11.617], [6.162, 5.963, 5.657], [6.855, 2.518, 6.02], [9.676, 9.382, 6.563], [8.59, 4.231, 7.436], [10.389, 1.69, 5.984], [6.02, 9.103, 9.302], [3.717, 4.89, 7.489], [0.492, 8.458, 6.318], [7.15, 7.625, 11.88], [9.079, 5.381, 9.63], [6.194, 2.488, 9.26], [0.754, 8.867, 15.31], [4.008, 9.89, 23.586], [7.842, 4.681, 18.177], [9.607, 3.773, 18.608], [4.27, 5.256, 16.276], [2.259, 3.489, 23.156], [2.26, 8.738, 23.153], [3.169, 8.225, 16.6], [7.511, 7.449, 23.522], [2.242, 4.19, 18.928], [4.008, 6.074, 22.055], [5.76, 8.737, 23.154], [0.554, 1.191, 19.816], [3.783, 5.28, 13.219], [6.032, 1.331, 17.296], [7.271, 3.265, 19.477], [0.513, 0.824, 22.055], [7.406, 3.428, 16.679], [1.914, 9.881, 15.983], [0.507, 4.64, 23.579], [5.758, 10.204, 21.766], [9.137, 2.089, 19.458], [3.849, 5.222, 18.276], [5.92, 7.358, 19.304], [0.764, 10.346, 17.898], [5.281, 6.061, 14.648], [7.507, 0.832, 19.923], [0.51, 7.45, 23.522], [4.011, 2.2, 23.528], [2.26, 4.953, 21.764], [7.837, 1.375, 16.344], [2.432, 2.299, 19.335], [9.262, 10.208, 21.762], [2.262, 2.227, 21.574], [9.263, 7.479, 21.568], [9.259, 3.487, 23.148], [0.51, 9.891, 23.58], [9.253, 7.41, 19.463], [7.507, 4.638, 23.575], [5.756, 2.225, 21.568], [7.511, 2.198, 23.519], [5.826, 1.844, 19.282], [1.978, 7.662, 19.516], [5.759, 7.476, 21.57], [6.845, 7.134, 15.206], [5.758, 3.488, 23.149], [9.259, 4.956, 21.761], [9.265, 2.228, 21.566], [0.509, 6.073, 22.054], [2.262, 7.475, 21.57], [7.51, 0.822, 22.053], [10.126, 9.096, 16.523], [4.01, 4.641, 23.581], [10.678, 8.86, 19.276], [7.508, 6.073, 22.053], [4.01, 0.823, 22.059], [2.467, 9.252, 18.379], [7.658, 6.169, 19.988], [4.51, 3.239, 18.375], [3.946, 6.508, 19.919], [4.025, 1.112, 19.935], [2.262, 10.202, 21.762], [9.261, 8.74, 23.15], [8.169, 1.749, 14.418], [4.009, 7.448, 23.525], [0.51, 2.199, 23.525], [5.757, 4.955, 21.759], [7.575, 8.445, 18.734], [7.51, 9.889, 23.579], [7.304, 10.02, 15.628], [0.482, 6.366, 19.931], [3.216, 0.608, 11.173], [2.42, 6.689, 17.805], [8.052, 8.195, 16.587], [5.963, 9.215, 14.108], [5.03, 3.138, 16.147], [9.259, 10.723, 13.081], [4.365, 2.84, 12.414], [4.3, 7.994, 14.942], [9.341, 1.016, 17.649], [7.42, 4.19, 11.515], [5.789, 7.126, 12.727], [6.821, 2.789, 12.926], [5.944, 5.626, 18.301], [3.245, 3.045, 14.742], [1.063, 1.991, 15.104], [0.636, 5.072, 16.714], [3.914, 6.552, 11.366], [10.649, 9.312, 13.926], [9.012, 6.397, 17.677], [1.92, 1.492, 17.645]]}, "notes_on_the_results": {"known_limit": "Where our DFT code holds a lanthanide's 4f shell in the core, it uses pslibrary's PAW files with an added f projector. That projector was set by agreement with VASP, so a repeat in VASP isn't wholly independent. "}, "run_times": ["melt and quench of 2 cells with the learned potential PET-MAD, 64 runs (162 atoms): 2,609 to 7,715 s each on 4 vCPUs (AMD EPYC, Intel Xeon).", "r²SCAN relaxation in our DFT code, 124 runs (162 atoms): 99 to 851 s each on 16 vCPUs (AMD EPYC, Intel Xeon).", "HSE06 single point in our DFT code, 4 runs (162 atoms): 441 to 795 s each on 16 vCPUs (AMD EPYC, Intel Xeon)."]}